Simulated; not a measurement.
{"formula": "TiNb3Se6", "space_group": "P6_322", "property": "magnetic ground state among collinear orders", "method": {"name": "r²SCAN", "program": "dft", "known_error": "On metals with no moment on V to Ni or in an f shell in our tests, it told rightly whether a magnet has a net moment or is an antiferromagnet in 4 of 7, gave moments to 7 of 18 that have no magnetic order, and made weak magnets' moments several times too large. Its competing phases and elements may have used any of our builds. Put on one zero, their energies agreed within 0.13 meV per atom in nine of ten, but about one magnetic run in fifty ended in another state."}, "notes": ["The moments are spins alone, and a site's is that within a sphere whose radius is about 0.4 of its atom's shortest bond.", "The polarisation is averaged over about 0.1 eV.", "Without a U, r²SCAN can turn an insulating sulfide or selenide with moments into a metal, as r²SCAN did GaV₄S₈ in our tests, though most such metals had no gap in HSE06 either.", "r²SCAN can give a metal moments that are too large, or that the real one lacks, and can choose the wrong order."], "caution": "Some of these results are doubtful; see the notes after them.", "values": {"magnetic_order": "ferromagnetic", "kind_of_order_is_decided_in_this_method": false, "net_moment_μB_per_formula_unit": 1.0, "magnetisation_T": 0.056, "site_moments_μB": {"Ti": 0.85}, "spin_polarisation_at_fermi_level_percent": 76, "list_of_orders_from_another_structure_or_filling": [{"order": "spins opposed in 2/3 of the Ti–Ti pairs at 6.04 Å and 1/3 at 7.41 Å", "energy_meV_per_magnetic_atom": -64}, {"order": "spins opposed in 2/3 of the Ti–Ti pairs at 6.04 Å and half at 7.41 Å", "energy_meV_per_magnetic_atom": -63}, {"order": "spins opposed in 2/3 of the Ti–Ti pairs at 6.04 Å and 2/3 at 7.41 Å", "energy_meV_per_magnetic_atom": -63}, {"order": "parallel spins", "energy_meV_per_magnetic_atom": 0}]}, "structure": {"cell": {"a": 6.046, "c": 13.094}, "sites": [["Ti", "2c", "1/3", "2/3", 0.25], ["Nb", "2a", 0, 0, 0], ["Nb", "4f", "1/3", "2/3", 0.5001], ["Se", "12i", 0.0026, 0.333, 0.8728]], "relaxed_in": "r²SCAN", "starting_structure": "a calculated one from the Materials Project"}, "ground_state": {"method": "r²SCAN", "program": "dft", "energy_above_hull_meV_per_atom": 0}, "notes_on_the_results": {"notes": ["By their coarse meshes of k-points, the list's energies can be several meV off.", "The magnetic order is undecided, since the lowest states are too close to rank with confidence. One of them has opposed spins and no net moment, and the values are for another.", "This is the lowest state found from nine collinear starts. The list's distances and energies, per Ti, are from rougher runs with fewer k-points, on the structure to which parallel spins first relaxed. With the two compared states relaxed and with the full k-points, the best other state lies 3.4 meV per Ti higher. The list leaves out further states, from +16.3 up.", "Parallel spins gain 69 meV per Ti on leaving the crystal's symmetry, under which the electrons share a degenerate level's orbitals equally. That comes from filling some of those orbitals rather than others, together with the distortion, and mostly from the filling if the atoms hardly move.", "The list is from before parallel spins gained 69 meV per Ti, so its differences hold much of that gain, and aren't couplings of the spins.", "It isn't a half-metal: the minority spin has a gap of 0.18 eV, but the Fermi level lies 0.19 eV below it."]}}